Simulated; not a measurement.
{"fragment": "CHCHCHCO", "formula": "C4H3O", "face": "Ru(0001)", "about": "Part of a network of reactions for the thermal atomic layer deposition of Ru on itself. The slab was cut from the crystal at rev-vdW-DF2's lattice (a = 2.711, c = 4.276 Å), and is 6.4 Å thick, with its lowest 50% of atoms held. In rev-vdW-DF2's tests of this slab with Cl, CO and an adatom, a finer k-mesh than the energies' moved an energy of adsorption by up to 0.01 eV (0.5%), a wider cell (where the site was the same) by 0.01 eV (0.6%), and more held layers by 0.07 eV (3.3%), where the percentages are of those energies' mean size.", "method": "Plane-wave PAW DFT. rev-vdW-DF2 made the structures and vibrations, from starts that learned potentials proposed, and r²SCAN+rVV10, optB88-vdW and RPBE are single points on those structures. optB88-vdW is close kin to rev-vdW-DF2, so their agreement shows little, and RPBE has no dispersion, so it binds large fragments too weakly. A star marks what is adsorbed. Each fragment is alone in its cell on a clean face, where a film that grows is crowded and rough. Energies are electronic, with no zero-point energy unless they say so. The slab is Ru64, with its lowest 32 atoms held, in a cell of 1.02 nm² by 22.5 Å, with a dipole correction. Its k-mesh is 2×2 shifted for structures and 3×3 shifted for energies, which are extrapolated from a Gaussian smearing of 0.2 eV. Each energy had a search for lower electronic states. rev-vdW-DF2's also tested for a magnet, and the other methods have spin only where it found one. Free molecules and solids were relaxed in rev-vdW-DF2 too, in cells and meshes of their own, and each method has one cutoff for them and the slab. Atoms count as bonded within 1.22 times the sum of their covalent radii plus 0.1 Å, and hollows of different stacking aren't told apart. Wavenumbers are with the slab held still, so by the reduced mass the stretch of a bond to one of its atoms is too low, by up to about half where that atom is much the lighter.", "search": "The learned potential PET-MAD relaxed 112 starts, which were made by docking it at random sites. It then tried 96 changes to the lowest. Another learned potential relaxed 144 more starts. DFT relaxed 2 of the proposed structures.", "known_errors": ["Against 9 binding energies of H, O and small molecules on Ru, Rh and Ir, derived from measurements, the mean absolute error was 0.33 eV (29% of the mean size) in rev-vdW-DF2, 0.49 (43%) in r²SCAN+rVV10, 0.33 (29%) in optB88-vdW and 0.29 (25%) in RPBE. In rev-vdW-DF2, all of them were too strong. RPBE's error is mostly that of NH₃ and two alkanes, which it binds too weakly or not at all. In rev-vdW-DF2, 7 differences between them of over 0.2 eV (0.61 on average) were 25% off, and 100% had the right sign. So rev-vdW-DF2 missed our pass mark (0.2 eV and 25%, with differences under 50% off and 85% right in sign). Trends between faces are barely tested. No measured case had a halogen, a precursor or a large ligand, or was on Mo or a compound.", "A random 75 early fragments were searched again, about three times as hard and from another seed. In rev-vdW-DF2 that found a state over 0.1 eV lower (3% of a mean formation energy) in 6 of them, by at most 0.8 eV. The larger ones among them had had about 50 to 65 starts on PET-MAD, where later ones have 112."], "first_starts_that_became_something_else_on_PET-MAD": {"cyclo[C(O)CHCHCH]*": 1, "CHCHCH* + CO*": 1}, "formation_energy_eV": {"reaction": "4 CH4(g) + H2O(g) → CHCHCHCO* + 7.5 H2(g)", "rev-vdW-DF2": 3.33, "r²SCAN+rVV10": 3.72, "optB88-vdW": 3.47, "RPBE": 5.2, "range": "1.87 eV, 48% of their mean size (0.39 eV without RPBE)", "signs": "agree"}, "in_rev-vdW-DF2": {"bonded": "C to 3 Ru (×2); H to 1 Ru; C to 1 Ru (×2); O to 1 Ru", "bonds_to_the_slab_Å": {"C1–Ru(s)": [2.07, 2.13, 2.17], "H2–Ru(s)": [2.01], "C3–Ru(s)": [2.25], "C5–Ru(s)": [2.28], "C7–Ru(s)": [2.1, 2.31, 2.35], "O8–Ru(s)": [2.08]}, "own_bonds_Å": {"C1–H2": 1.15, "C1–C3": 1.44, "C3–H4": 1.09, "C3–C5": 1.46, "C5–H6": 1.09, "C5–C7": 1.45, "C7–O8": 1.29}, "bader_charge_e": -0.99, "bader_charges_e": {"C1": -0.42, "H2": 0.04, "C3": -0.07, "H4": 0.06, "C5": -0.1, "H6": 0.06, "C7": 0.47, "O8": -1.02}, "work_function_eV": {"clean": 5.3, "with_it": 4.92}, "d_band_centre_of_the_bonded_atoms_when_clean_eV": -1.46, "largest_move_of_a_slab_atom_Å": 0.17, "wavenumbers_cm-1": "128 188 235 329 346 365 426 465 498 548 631 692 772 835 955 1009 1079 1132 1246 1310 1354 2445 3047 3060", "poses_and_their_eV_above_it_on_the_structures_mesh": [["C to 3 Ru (×2); H to 1 Ru; C to 1 Ru (×2); O to 1 Ru", 0.0], ["C to 3 Ru (×2); C to 1 Ru (×2); O to 1 Ru", 0.24]], "structure_Å": "C1 0.00 0.00 1.47; H2 -0.87 -0.58 1.96; C3 1.27 -0.08 2.15; H4 1.49 -0.87 2.88; C5 2.00 1.18 2.20; H6 2.77 1.36 2.96; C7 1.23 2.28 1.67; O8 1.31 3.51 2.05; Ru(s) -1.42 -0.82 0.04; Ru(s) -0.08 1.61 0.16; Ru(s) 1.35 -0.83 0.04; Ru(s) 2.70 1.52 0.06; Ru(s) 1.31 3.94 0.01"}, "run_times": ["a search for a fragment's poses with the learned potential PET-MAD (72 atoms): 388 s on 16 vCPUs (AMD EPYC).", "relaxations with a learned potential, and not DFT (72 atoms): 13 s on one shared H100.", "rev-vdW-DF2 relaxation of a slab, 3 runs (64 to 72 atoms): 29 to 112 s each on 16 vCPUs (AMD EPYC).", "rev-vdW-DF2 single point on a slab, with a search for lower electronic states, 3 runs (64 to 72 atoms): 16 to 338 s each on 16 vCPUs (AMD EPYC).", "r²SCAN+rVV10 single point on a slab, with a search for lower electronic states, 2 runs (64 to 72 atoms): 130 to 203 s each on 16 vCPUs (AMD EPYC).", "optB88-vdW single point on a slab, with a search for lower electronic states, 2 runs (64 to 72 atoms): 32 to 77 s each on 16 vCPUs (AMD EPYC).", "RPBE single point on a slab, with a search for lower electronic states, 2 runs (64 to 72 atoms): 24 to 53 s each on 16 vCPUs (AMD EPYC).", "rev-vdW-DF2 force constants of an adsorbate by finite differences in the DFT code, 2 runs (72 atoms): 465 to 812 s each on 16 vCPUs (AMD EPYC, Intel Xeon)."]}